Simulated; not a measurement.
{"formula": "Rb2Cu3NpF12", "space_group": "C2", "property": "electric field gradients and quadrupole couplings", "method": {"name": "r²SCAN+U+rVV10 (U = 3 eV on Cu)", "program": "dft", "known_error": "In our tests on 74 crystals, none a known magnet or with a U, 83 quadrupole couplings lay typically 10% from the measured ones, but small ones can be far off, and in four salts with nearly degenerate d orbitals Fe's Mössbauer splittings were mostly 1.6 to 3 times too large."}, "notes": ["The gradients are for atoms at rest. Vzz is the tensor's principal value of largest size. A coupling is the size of eQVzz/h, for the isotope's tabulated quadrupole moment Q (Stone, IAEA, INDC(NDS)-0833, 2021). A site's number counts its element's sites in the structure's order.", "Spin–orbit coupling is left out, which can move the gradients at and beside Np. In our tests it moved some heavy elements' by next to nothing, and Bi's in Bi₂Se₃ by over half.", "The gradients are those of the magnetic state, whose order, uneven filling of the orbitals or slight distortion can give a site a gradient or an asymmetry that the structure's symmetry forbids. Where it makes a site's atoms differ, the largest is given. An NQR line leaves out the hyperfine field of that order, which would split it.", "The remaining notes are on the crystal's structure and ground state.", "A partly filled 5f shell has several states in r²SCAN, and a calculation can end in one that is up to 0.1 eV per atom above the lowest, with another gap and another ranking of the magnetic orders. An order of the 5f electrons can distort a crystal far more here than it really does: in our tests it strained a cubic one by 3.5%.", "The ground state's moments on neptunium are the spins alone, without the orbital moments that spin–orbit coupling brings. The real moments on neptunium, and their order, may be quite different, or they may vanish.", "r²SCAN puts the filled 5f levels of neptunium too high and the empty ones too low, so the real gap may be much wider than r²SCAN's, as it was by 1.5 to 2 eV in our tests of three dioxides.", "With spin–orbit coupling a gap in r²SCAN+U+rVV10 is usually too narrow, so it needn't be nearer the real one than the gap without.", "r²SCAN+U+rVV10 can choose the wrong magnetic order, or give one to a crystal that really has none."], "caution": "Some of these results are doubtful; see the notes after them.", "structure": {"cell": {"a": 12.266, "b": 7.12, "c": 7.573, "beta": 122.95}, "sites": [["Rb", "4c", 0.1088, 0, 0.3237], ["Cu", "2a", 0, 0.5291, 0], ["Cu", "4c", 0.2442, 0.2834, 0.9866], ["Np", "2b", 0, 0.5354, 0.5], ["F", "4c", 0.0728, 0.3394, 0.9171], ["F", "4c", 0.0966, 0.7255, 0.9828], ["F", "4c", 0.1146, 0.5691, 0.3575], ["F", "4c", 0.1247, 0.7805, 0.6602], ["F", "4c", 0.1355, 0.2967, 0.6293], ["F", "4c", 0.215, 0.0349, 0.0398]], "relaxed_in": "r²SCAN+U+rVV10 (U = 3 eV on Cu)", "starting_structure": "a calculated one from the Alexandria database"}, "values": {"sites": {"Rb": {"Vzz_1e21_V_per_m2": -1.42, "asymmetry": 0.08, "isotope": "87Rb", "quadrupole_coupling_size_MHz": 4.6, "highest_NQR_line_MHz": 2.3}, "Cu1": {"Vzz_1e21_V_per_m2": -22.9, "asymmetry": 0.05, "Vzz_axis": "at 86° to its shortest bond (to F)", "isotope": "63Cu", "quadrupole_coupling_size_MHz": 122, "highest_NQR_line_MHz": 60.9}, "Cu2": {"Vzz_1e21_V_per_m2": -23.4, "asymmetry": 0.08, "Vzz_axis": "at 88° to its shortest bond (to F)", "isotope": "63Cu", "quadrupole_coupling_size_MHz": 124, "highest_NQR_line_MHz": 62.2}, "Np": {"Vzz_1e21_V_per_m2": null}, "F1": {"Vzz_1e21_V_per_m2": 9.15, "asymmetry": 0.5}, "F2": {"Vzz_1e21_V_per_m2": 11.7, "asymmetry": 0.28}, "F3": {"Vzz_1e21_V_per_m2": 3.78, "asymmetry": 0.57}, "F4": {"Vzz_1e21_V_per_m2": 4.46, "asymmetry": 0.36}, "F5": {"Vzz_1e21_V_per_m2": -3.37, "asymmetry": 0.98}, "F6": {"Vzz_1e21_V_per_m2": 11.1, "asymmetry": 0.31}}}, "ground_state": {"method": "r²SCAN+U+rVV10", "program": "dft", "energy_above_hull_meV_per_atom": 68, "magnetic_order": "antiferromagnetic", "kind_of_order_is_decided_in_this_method": false}, "notes_on_the_results": {"notes": ["In 10²¹ V/m², Vzz comes out as +84.4 (asymmetry 0.01) at Np. That isn't given as a value, since the f shell may be partly filled, and this calculation can't be relied on for which of its orbitals are filled.", "By Löwdin's projections, Cu1's d orbitals hold 9.15 electrons, and dxy + dx²−y² − (dxz + dyz)/2 − dz² is −0.78, with z along the axis of Vzz; Cu2's d orbitals hold 9.15 electrons, and dxy + dx²−y² − (dxz + dyz)/2 − dz² is −0.78, with z along the axis of Vzz. These counts move charge from anions to cations, so they compare only between sites with like neighbours, and to about 0.03 electron. A positive imbalance makes Vzz more positive, but uneven p orbitals, which aren't counted, often outweigh it.", "Where the asymmetry is near 1, Vzz's sign and axis say little.", "The remaining notes are on the crystal's structure and ground state.", "The crystal's relaxation began in space group R-3m with 18 atoms in the primitive cell, and didn't keep that symmetry.", "The magnetic order is undecided, since the lowest states are too close to rank with confidence.", "The electrons with a U may settle in several states, and this is the lowest that a search found in this cell.", "The ground state's band edges weren't searched for again with spin–orbit coupling, so its gap with that may be too wide."]}, "run_times": {"this_property": ["r²SCAN+U+rVV10 single point with electric field gradients (36 atoms, 100 k-points, spin-polarised): 4.0 min on 16 vCPUs (Intel Xeon).", "r²SCAN+U+rVV10 single point (36 atoms, 100 k-points, spin-polarised): 4.6 min on 16 vCPUs (Intel Xeon).", "Together these used 2.3 vCPU-hours."]}}